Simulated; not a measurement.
{"series": "Exchange of OiPr in M(OiPr)3 with H2S, in the gas", "what_changes": "the central atom, M", "about": "These values are gathered from the members' own records, and the series may have further members that aren't given here. A pair of members is compared in the methods that have both. The methods disagree on it if two put it in opposite orders, each by more than any stated margin, and it's otherwise too close to tell if one is within that margin. Signs are counted likewise. A percentage is null where the mean size is within the margin. Agreement between methods doesn't show that they're right.", "quantities": [{"quantity": "the reaction's enthalpy at 298 K, in kJ/mol", "methods_and_checks": ["Single points, in Gaussian bases, on PBE0-D3(BJ) structures, with shared vibrational and spin–orbit terms. CCSD(T) is in a triple-zeta basis, with MP2's correction to quadruple zeta. A member may never have been made. The check that follows covers only the members that are marked as within it. On 30 measured exchange enthalpies (nearly all the mean, per ligand, of replacing all of a centre's halides, methyls or hydrides with HF or water), ωB97M-V is off by a mean of 5 kJ/mol (11%), and passes the marks that were set beforehand."], "members": [{"member": "B(OiPr)3", "ωB97M-V": 72.0, "PBE0-D3(BJ)": 61.5, "r²SCAN-D4": 67.0, "ωB97M(2)": 69.4, "CCSD(T)": 71.6}, {"member": "Al(OiPr)3", "ωB97M-V": 27.8, "PBE0-D3(BJ)": 18.4, "r²SCAN-D4": 25.7, "ωB97M(2)": 26.1, "CCSD(T)": 28.4}, {"member": "In(OiPr)3", "ωB97M-V": -53.8, "PBE0-D3(BJ)": -61.2, "r²SCAN-D4": -51.3, "ωB97M(2)": -50.9, "CCSD(T)": -50.4}], "agreement": {"margin": 4.0, "all methods": {"on_each_member's_sign": {"agree": 3, "disagree": 0}, "on_each_pair's_order": {"agree": 3, "disagree": 0}}, "PBE0-D3(BJ) against ωB97M-V": {"on_each_member's_sign": {"agree": 3, "disagree": 0}, "on_each_pair's_order": {"agree": 3, "disagree": 0}, "mean_difference": -9.1, "mean_absolute_difference_as_percent_of_the_mean_size": 17.8, "mean_absolute_difference_in_changes_between_members_as_percent_of_their_mean_size": 2.5}, "r²SCAN-D4 against ωB97M-V": {"on_each_member's_sign": {"agree": 3, "disagree": 0}, "on_each_pair's_order": {"agree": 3, "disagree": 0}, "mean_difference": -1.53, "mean_absolute_difference_as_percent_of_the_mean_size": 6.3, "mean_absolute_difference_in_changes_between_members_as_percent_of_their_mean_size": 6.0}, "ωB97M(2) against ωB97M-V": {"on_each_member's_sign": {"agree": 3, "disagree": 0}, "on_each_pair's_order": {"agree": 3, "disagree": 0}, "mean_difference": -0.467, "mean_absolute_difference_as_percent_of_the_mean_size": 4.7, "mean_absolute_difference_in_changes_between_members_as_percent_of_their_mean_size": 4.4}, "CCSD(T) against ωB97M-V": {"on_each_member's_sign": {"agree": 3, "disagree": 0}, "on_each_pair's_order": {"agree": 3, "disagree": 0}, "mean_difference": 1.2, "mean_absolute_difference_as_percent_of_the_mean_size": 2.9, "mean_absolute_difference_in_changes_between_members_as_percent_of_their_mean_size": 3.0}}}, {"quantity": "the saddle point's enthalpy over the separate reactants at 298 K, in kJ/mol", "methods_and_checks": ["Single points, in Gaussian bases, on PBE0-D3(BJ) structures, with shared vibrational and spin–orbit terms. CCSD(T) is in a triple-zeta basis, with MP2's correction to quadruple zeta. A member may never have been made. The check that follows covers only the members that are marked as within it. A check on 9 measured activation energies (of β-hydride elimination from alkyls of B, Al and Ga, and of the decay of SiH4, Si2H6 and GeH4) missed its marks, as only 5 gave a saddle in PBE0. With ωB97M-V added for such saddles, 9 of the same cases give one, and ωB97M-V is off by a mean of 10 kJ/mol (6.3%), and most on Si2H6, whose saddle lies under its products. Its changes between like molecules are 83% off, and too few are clear for a verdict. Any complex of the two reactants isn't calculated here. Where a Lewis acid meets a base such as NH3 or H2O, the barrier from their complex can be higher by 100 kJ/mol or more."], "members": [{"member": "B(OiPr)3", "ωB97M-V": 114.3, "PBE0-D3(BJ)": 100.7, "r²SCAN-D4": 99.0, "ωB97M(2)": 117.6, "CCSD(T)": 118.3}, {"member": "Al(OiPr)3", "note": "The saddle lies below the separate reactants, which first bind to each other. In enthalpy the saddle lies below the separate products, so parting those takes more than this barrier.", "ωB97M-V": -21.3, "PBE0-D3(BJ)": -38.0, "r²SCAN-D4": -38.9, "ωB97M(2)": -19.1, "CCSD(T)": -19.2}, {"member": "In(OiPr)3", "note": "The saddle lies below the separate reactants, which first bind to each other.", "ωB97M-V": -41.6, "PBE0-D3(BJ)": -50.5, "r²SCAN-D4": -52.5, "ωB97M(2)": -40.1, "CCSD(T)": -39.6}], "agreement": {"margin": 4.0, "all methods": {"on_each_member's_sign": {"agree": 3, "disagree": 0}, "on_each_pair's_order": {"agree": 3, "disagree": 0}}, "PBE0-D3(BJ) against ωB97M-V": {"on_each_member's_sign": {"agree": 3, "disagree": 0}, "on_each_pair's_order": {"agree": 3, "disagree": 0}, "mean_difference": -13.1, "mean_absolute_difference_as_percent_of_the_mean_size": 22.1, "mean_absolute_difference_in_changes_between_members_as_percent_of_their_mean_size": 5.0}, "r²SCAN-D4 against ωB97M-V": {"on_each_member's_sign": {"agree": 3, "disagree": 0}, "on_each_pair's_order": {"agree": 3, "disagree": 0}, "mean_difference": -14.6, "mean_absolute_difference_as_percent_of_the_mean_size": 24.7, "mean_absolute_difference_in_changes_between_members_as_percent_of_their_mean_size": 4.3}, "ωB97M(2) against ωB97M-V": {"on_each_member's_sign": {"agree": 3, "disagree": 0}, "on_each_pair's_order": {"agree": 3, "disagree": 0}, "mean_difference": 2.33, "mean_absolute_difference_as_percent_of_the_mean_size": 4.0, "mean_absolute_difference_in_changes_between_members_as_percent_of_their_mean_size": 1.2}, "CCSD(T) against ωB97M-V": {"on_each_member's_sign": {"agree": 3, "disagree": 0}, "on_each_pair's_order": {"agree": 3, "disagree": 0}, "mean_difference": 2.7, "mean_absolute_difference_as_percent_of_the_mean_size": 4.6, "mean_absolute_difference_in_changes_between_members_as_percent_of_their_mean_size": 1.3}}}]}